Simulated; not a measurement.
{"formula": "Pd8Zn2Si", "space_group": "Immm", "property": "band gap", "method": {"name": "HSE06, without phonons or spin–orbit coupling", "program": "dft", "known_error": "In our tests HSE06 closed several narrow gaps, of up to 0.3 eV, and an optical one of 0.75 eV. A zero can also be false where the real crystal has a lower symmetry."}, "structure": {"cell": {"a": 4.379, "b": 5.686, "c": 13.057}, "sites": [["Pd", "4g", 0, 0.2551, 0], ["Pd", "4i", 0, 0, 0.1808], ["Pd", "8l", 0, 0.2397, 0.3613], ["Zn", "4j", 0.5, 0, 0.3143], ["Si", "2b", 0, 0.5, 0.5]], "relaxed_in": "r²SCAN", "starting_structure": "a calculated one from the Alexandria database"}, "values": {"band_gap_eV": 0.0}, "ground_state": {"method": "r²SCAN", "program": "dft", "energy_above_hull_meV_per_atom": 64, "band_gap_eV": 0.0, "magnetic_order": "none"}, "run_times": {"this_property": ["HSE06 single point with band energies (11 atoms, 135 k-points, bands at 10 k-points): 28 s on 16 vCPUs (AMD EPYC)."]}}